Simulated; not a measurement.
{"formula": "CrS2", "space_group": "R3m", "property": "effective masses", "method": {"name": "r²SCAN+rVV10 without spin–orbit coupling or phonons, as the bare bands' conductivity masses, averaged over each edge's carriers at 300 K", "program": "The DFT code and BoltzTraP2 26.3.1", "known_error": "We have no test on magnets or on bands as narrow as its electrons' and holes', whose masses depend strongly on the functional, and whose real carriers often hop as small polarons."}, "notes": ["A carrier's mass is the harmonic mean over directions.", "The distance to the next band is the least at one k-point, among the states within 0.1 eV of the edge.", "The masses are averaged over magnetic domains.", "The moments are held in their order, which a real crystal may have lost at 300 K. Another order, even of nearly the same energy, can halve or double a heavy mass.", "The magnetic cell is 4 times as large as the crystal's primitive cell. That folds the bands, so the next band can be the same one, brought from another wavevector.", "The remaining notes are on the crystal's structure and ground state.", "Without a U, the gap in r²SCAN+rVV10 of a compound with moments on an open d shell can be several times too narrow.", "r²SCAN+rVV10 can choose the wrong magnetic order, or give one to a crystal that really has none."], "caution": "The crystal's structure or ground state is in some doubt; see the notes after the results.", "values": {"electron_mass_mₑ": 3.9, "electron_masses_by_direction_mₑ": {"in the ab plane": 3.1, "along c": 8.4}, "electron_density_of_states_mass_mₑ": 11, "effective_density_of_conduction_states_at_300_K_per_cm3": 8.7e+20, "distance_to_the_next_conduction_band_of_its_spin_eV": 0.05, "hole_mass_mₑ": 4.3, "hole_masses_by_direction_mₑ": {"in the ab plane": 4.3, "along c": 4.3}, "hole_density_of_states_mass_mₑ": 7.1, "effective_density_of_valence_states_at_300_K_per_cm3": 4.7e+20, "distance_to_the_next_valence_band_of_its_spin_eV": 0.02}, "structure": {"cell": {"a": 3.111, "c": 18.145}, "sites": [["Cr", "3a", 0, 0, 0], ["S", "3a", 0, 0, 0.2533], ["S", "3a", 0, 0, 0.4134]], "relaxed_in": "r²SCAN+rVV10", "starting_structure": "a calculated one from the Alexandria database"}, "ground_state": {"method": "r²SCAN+rVV10", "program": "dft", "energy_above_hull_meV_per_atom": 177, "magnetic_order": "antiferromagnetic"}, "notes_on_the_results": {"notes": ["The remaining notes are on the crystal's structure and ground state.", "Another structure of this formula, one from the Materials Project in space group P-3m1, lies 56 meV per atom below the crystal.", "A non-collinear magnetic order, of which none was calculated, is likely to be lower.", "In its magnetic order, a distortion strains the crystal by up to 0.4%, which is averaged out in the structure that is given."]}, "run_times": {"this_property": ["r²SCAN+rVV10 single point with band energies, 6 runs (12 atoms, 200 k-points, spin-polarised): from 17 s (bands at 2 k-points) to 60 s (bands at 320 k-points) on 16 vCPUs (AMD EPYC), summing to 3.9 min.", "BoltzTraP2, band interpolation and Boltzmann transport (12 atoms, 10 bands, 594 irreducible k-points): 14 s on 4 vCPUs (Intel Xeon).", "Together these used 63 vCPU-minutes."]}}